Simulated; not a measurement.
{"formula": "AlPSe2S2", "space_group": "P222", "property": "Pockels effect", "method": {"name": "r²SCAN perturbation theory for χ⁽²⁾, the Raman tensors and the Born charges, and r²SCAN+rVV10 finite displacements for the vibrations at Γ, in a clamped cell at 0 K and at low optical frequency", "program": "The DFT code, with our own scripts for combining those by Veithen, Gonze and Ghosez's formula", "known_error": "In our tests on ten bulk crystals with gaps over 1.5 eV in r²SCAN, a main entry was typically 16% from the measured one and 0.6 to 1.3 times it, but three or four times off against films of AlN and GaN, and other entries were rougher."}, "notes": ["r is in Voigt's notation, with x, y and z along a, b and c. Symmetry gives the entries that aren't listed, and all change sign in the inverted crystal.", "Each largest value is over all polarisations of the light and directions of the field. The field's sense, which isn't given, is the one that makes r positive, and its parts' signs follow that.", "A field E changes the refractive index n by −n³rE/2.", "The remaining notes are on the crystal's structure and ground state.", "The gap in r²SCAN+rVV10 is typically 20 to 30% too narrow, by our tests."], "caution": "The crystal's structure or ground state is in some doubt; see the notes after the results.", "values": {"largest_r_pm_per_V": 0.64, "largest_n3r_pm_per_V": 5.4, "largest_n3r_over_the_permittivity_along_the_field_pm_per_V": 0.89, "of_the_largest_r": {"light_polarised": "at θ = 45° from z and φ = 0° from x", "field": "along b", "electrons_part_pm_per_V": 0.47, "ions_part_pm_per_V": 0.17, "clamped_permittivity_along_the_field": 6.21, "vibrations_that_give_most": [{"frequency_cm-1": 143, "part_pm_per_V": 0.16, "kinetic_energy": "67% on S and 27% on Al"}, {"frequency_cm-1": 363, "part_pm_per_V": 0.1, "kinetic_energy": "52% on Al, 33% on P and 16% on Se"}, {"frequency_cm-1": 201, "part_pm_per_V": -0.07, "kinetic_energy": "91% on Se"}]}, "of_the_largest_n3r_over_the_permittivity": {"light_polarised": "at θ = 51° from z and φ = 33° from x", "field": "at θ = 60° from z and φ = 60° from x", "refractive_index": 2.052, "r_pm_per_V": 0.58, "electrons_part_pm_per_V": 0.51, "ions_part_pm_per_V": 0.08, "clamped_permittivity_along_the_field": 5.66, "vibrations_that_give_most": [{"frequency_cm-1": 143, "part_pm_per_V": 0.1, "kinetic_energy": "67% on S and 27% on Al"}, {"frequency_cm-1": 25, "part_pm_per_V": 0.1, "kinetic_energy": "70% on S and 16% on Se"}]}, "r_pm_per_V": {"r52": 0.64, "r41": 0.45, "r63": 0.3}, "electrons_parts_pm_per_V": {"r52": 0.47, "r41": 0.44, "r63": 0.42}, "ions_parts_pm_per_V": {"r52": 0.17, "r41": 0.01, "r63": -0.11}, "refractive_indices_for_light_polarised": {"along a": 2.067, "along b": 2.132, "along c": 2.005}}, "structure": {"cell": {"a": 5.672, "b": 5.939, "c": 9.637}, "sites": [["Al", "1a", 0, 0, 0], ["Al", "1f", 0.5, 0, 0.5], ["P", "1b", 0.5, 0, 0], ["P", "1h", 0.5, 0.5, 0.5], ["Se", "4u", 0.275, 0.2716, 0.3749], ["S", "4u", 0.2748, 0.1989, 0.8847]], "relaxed_in": "r²SCAN+rVV10", "starting_structure": "a calculated one, made by putting other elements into a structure from the Materials Project or the Crystallography Open Database and relaxing it with the learned potential PET-OMat"}, "ground_state": {"method": "r²SCAN+rVV10", "program": "dft", "energy_above_hull_meV_per_atom": 35, "magnetic_order": "none"}, "notes_on_the_results": {"notes": ["The electrons' response keeps r²SCAN's own gap, which is about 1.8 eV on its k-mesh, though a mesh can miss the band edges. The cell is clamped, as above its acoustic resonances, so the part that a piezoelectric strain adds is left out.", "The product n³r is largest for about the same light and field as r.", "With the force constants stiffer by an assumed error of 0.06 eV/Å², the r in the largest n³r over the permittivity would be about 0.53 pm/V. With them as much softer, it could change far more.", "The remaining notes are on the crystal's structure and ground state.", "The crystal's relaxation moved far from the starting structure."]}, "run_times": {"this_property": ["r²SCAN DFPT Raman tensors and χ⁽²⁾ with their ground state (12 atoms, 48 k-points, further k-points of its own for the field's response): 49 s on 16 vCPUs (AMD EPYC).", "r²SCAN+rVV10 finite-difference Γ-point phonons with their ground state (12 atoms, 48 k-points): 8 s on one H100 GPU.", "r²SCAN DFPT permittivity and Born charges with their ground state (12 atoms, 48 k-points, further k-points of its own for the field's response): 46 s on 4 vCPUs (Intel Xeon 6975P-C).", "Together these used 16 vCPU-minutes and 8 s of an H100."]}}